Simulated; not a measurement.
{"formula": "LiCuZrSeS2", "space_group": "Cmcm", "property": "effective masses", "method": {"name": "r²SCAN without spin–orbit coupling or phonons, as the bare bands' conductivity masses, averaged over each edge's carriers at 300 K", "program": "The DFT code and BoltzTraP2 26.3.1"}, "notes": ["A carrier's mass is the harmonic mean over directions.", "The distance to the next band is the least at one k-point, among the states within 0.1 eV of the edge.", "Coordinates of k are in the reciprocal axes of the conventional cell.", "The remaining notes are on the crystal's structure and ground state.", "r²SCAN puts Cu's and Ag's filled d levels too high, so such a compound's gap is typically 0.6 to 1.1 eV too narrow, and can close."], "caution": "Some of these results are doubtful; see the notes after them.", "structure": {"cell": {"a": 3.68, "b": 12.562, "c": 9.985}, "sites": [["Li", "4c", 0, 0.2232, 0.25], ["Cu", "4c", 0, 0.525, 0.25], ["Zr", "4a", 0, 0, 0], ["Se", "4c", 0, 0.8998, 0.25], ["S", "8f", 0, 0.3678, 0.5691]], "relaxed_in": "r²SCAN", "starting_structure": "a calculated one from the Open Quantum Materials Database"}, "values": {"electron_mass_mₑ": 0.76, "electron_masses_by_direction_mₑ": {"along a": 0.28, "along b": 4.8, "along c": 10}, "electron_density_of_states_mass_mₑ": 2.5, "effective_density_of_conduction_states_at_300_K_per_cm3": 1e+20, "conduction_bottom_at": "zone-boundary point k = (0, 1, 0)", "distance_to_the_next_conduction_band_eV": 0.0, "hole_mass_mₑ": 0.48, "hole_masses_by_direction_mₑ": {"along a": 0.21, "along c": 0.73, "along b": 7.2}, "hole_density_of_states_mass_mₑ": 0.91, "effective_density_of_valence_states_at_300_K_per_cm3": 2.2e+19, "valence_top_at": "zone-boundary point k = (0, 1, 0)", "distance_to_the_next_valence_band_eV": 0.22}, "ground_state": {"method": "r²SCAN", "program": "dft", "energy_above_hull_meV_per_atom": 30, "magnetic_order": "none"}, "notes_on_the_results": {"notes": ["The gap of these bands, 0.45 eV, is well under HSE06's with spin–orbit coupling, 0.92, so a light band's mass is probably too light."], "on_the_method": {"known_error": "These bands' gap is far from HSE06's, which our tests don't cover, and a light band's mass can then be off by a factor of two or more."}}, "run_times": {"this_property": ["r²SCAN single point with band energies, 6 runs (12 atoms, 120 k-points): from 9 s (bands at 212 k-points) to 19 s (bands at 200 k-points) on 16 vCPUs (Intel Xeon), summing to 79 s.", "BoltzTraP2, band interpolation and Boltzmann transport (12 atoms, 4 bands, 696 irreducible k-points): 24 s on 4 vCPUs (Intel Xeon).", "Together these used 23 vCPU-minutes."]}}